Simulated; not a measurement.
{"formula": "Cs4CaPb3F12", "space_group": "Im-3m", "property": "electric field gradients and quadrupole couplings", "method": {"name": "r²SCAN", "program": "dft", "known_error": "In our tests on 74 crystals, 83 quadrupole couplings of various elements lay typically 10% from the measured ones, and within 25% four times in five, though small ones can be far off."}, "notes": ["The gradients are for atoms at rest. Vzz is the tensor's principal value of largest size. A coupling is the size of eQVzz/h, for the isotope's tabulated quadrupole moment Q (Stone, IAEA, INDC(NDS)-0833, 2021). A site's number counts its element's sites in the structure's order.", "Spin–orbit coupling is left out, which can move the gradients at and beside Pb. In our tests it moved some heavy elements' by next to nothing, and Bi's in Bi₂Se₃ by over half.", "We haven't compared a gradient at Pb with measurement, so the known error doesn't cover it.", "The remaining notes are on the crystal's structure and ground state.", "Without spin–orbit coupling, the gap in r²SCAN of a halide of Tl or Pb is typically about 10% too narrow.", "With spin–orbit coupling a gap in r²SCAN is usually too narrow, so it needn't be nearer the real one than the gap without."], "structure": {"cell": {"a": 9.514}, "sites": [["Cs", "8c", 0.25, 0.25, 0.25], ["Ca", "2a", 0, 0, 0], ["Pb", "6b", 0, 0.5, 0.5], ["F", "12d", 0.25, 0, 0.5], ["F", "12e", 0.2391, 0, 0]], "relaxed_in": "r²SCAN", "starting_structure": "a calculated one from the Alexandria database"}, "values": {"sites": {"Cs": {"Vzz_1e21_V_per_m2": -1.79, "asymmetry": 0.0, "Vzz_axis": "along ⟨111⟩", "isotope": "133Cs", "quadrupole_coupling_size_MHz": 0.148, "highest_NQR_line_MHz": 0.032}, "Ca": {"Vzz_1e21_V_per_m2": 0.0}, "Pb": {"Vzz_1e21_V_per_m2": 8.84, "asymmetry": 0.0}, "F1": {"Vzz_1e21_V_per_m2": 3.63, "asymmetry": 0.0}, "F2": {"Vzz_1e21_V_per_m2": 2.48, "asymmetry": 0.0}}}, "ground_state": {"method": "r²SCAN", "program": "dft", "energy_above_hull_meV_per_atom": 16, "magnetic_order": "none"}, "notes_on_the_results": {"notes": ["Among the atoms of Cs, Vzz lies along 4 different directions."]}, "run_times": {"this_property": ["r²SCAN single point with electric field gradients (20 atoms, 5×5×5 k-mesh): 17 s on 4 vCPUs (Intel Xeon)."]}}